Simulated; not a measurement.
{"formula": "RbLiNbBr6", "space_group": "P-31c", "property": "magnetic ground state among collinear orders", "method": {"name": "r²SCAN+rVV10", "program": "dft", "known_error": "On insulators without a U in our tests, it told rightly whether a magnet has a net moment or is an antiferromagnet in 124 of 135, missed measured ordered moments by 0.4 μB on average, and gave an order to 9 of 22 that really have none. Its competing phases and elements may have used any of our builds. Put on one zero, their energies agreed within 0.13 meV per atom in nine of ten, but about one magnetic run in fifty ended in another state."}, "notes": ["The moments are spins alone, and a site's is that within a sphere whose radius is about 0.4 of its atom's shortest bond. That holds only a third to three quarters of a 4d or 5d ion's spin.", "Without a U, the gap in r²SCAN+rVV10 of a compound with moments on an open d shell can be several times too narrow."], "caution": "Some of these results are doubtful; see the notes after them.", "structure": {"cell": {"a": 6.875, "c": 14.708}, "sites": [["Rb", "2b", 0, 0, 0], ["Li", "2c", "1/3", "2/3", 0.25], ["Nb", "2d", "2/3", "1/3", 0.25], ["Br", "12i", 0.0115, 0.3789, 0.6483]], "relaxed_in": "r²SCAN+rVV10", "starting_structure": "a calculated one from the Alexandria database"}, "values": {"magnetic_order": "ferromagnetic", "kind_of_order_is_decided_in_this_method": false, "net_moment_μB_per_formula_unit": 1.0, "magnetisation_T": 0.039, "site_moments_μB": {"Nb": 0.71}, "list_of_orders": [{"order": "parallel spins", "energy_meV_per_magnetic_atom": 0}, {"order": "spins opposed in none of the Nb–Nb pairs at 6.87 Å and half at 8.36 Å", "energy_meV_per_magnetic_atom": 0.3}, {"order": "spins opposed in none of the Nb–Nb pairs at 6.87 Å and all at 8.36 Å", "energy_meV_per_magnetic_atom": 0.5}, {"order": "spins opposed in 2/3 of the Nb–Nb pairs at 6.87 Å and 1/3 at 8.36 Å", "energy_meV_per_magnetic_atom": 2.1}]}, "ground_state": {"method": "r²SCAN+rVV10", "program": "dft", "energy_above_hull_meV_per_atom": 63}, "notes_on_the_results": {"notes": ["By their coarse meshes of k-points, the list's energies can be several meV off.", "The magnetic order is undecided, since the lowest states are too close to rank with confidence. One of them has opposed spins and no net moment, and the values are for another.", "This is the lowest state found from seven collinear starts. The list's distances and energies, per Nb, are from rougher runs with fewer k-points, on the structure relaxed from parallel spins. With the full k-points, and relaxed only where that promised a gain, the best other state lies 0.3 meV per Nb higher. The list leaves out further states, from +2.1 up."]}}